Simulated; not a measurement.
{"subject": "Diffusion of one Ni adatom on monolayer h-BN", "series": ["Adatoms on monolayer h-BN, in which the adatom changes", "Ni adatoms on free-standing monolayers, in which the monolayer changes"], "substrate": "The cell has B₂₅N₂₅ and one adatom, in 12.50 × 12.50 Å at 60°, and is 15.5 Å high. The sheet is free-standing, with no atom held, and its unstrained r²SCAN+rVV10 lattice constant is 2.499 Å. The clean slab was relaxed in each semilocal method, also from one random shake, which found nothing lower by over 0.02 eV.", "method": {"r²SCAN+rVV10": "Plane-wave PAW in the DFT code, with a cutoff of 510 eV (the middle of a smooth one), 2 × 2 k-points centred on Γ, Gaussian smearing of 0.01 eV extrapolated to zero, and a dipole correction. Spin is collinear, with a free moment. Each site and saddle is converged to 0.03 eV/Å on DFT's own forces, and each saddle's DFT curvature along its path is negative or nearly zero, unless a doubt says otherwise. Forces had an SCF tolerance of 1e-6 eV an atom, which is looser than the default. Each energy had the default, and the program's search for lower electronic states.", "rev-vdW-DF2": "Converged in the same way at its own lattice constant (+0.4%), with a cutoff of 510 eV. r²SCAN+rVV10's points didn't give its barriers, so it had a search of its own, from those paths.", "PBEsol": "Converged in the same way at its own lattice constant (+0.2%), with a cutoff of 510 eV. r²SCAN+rVV10's points didn't give its barriers, so it had a search of its own, from those paths.", "HSE06+D3(BJ)": "Single points on r²SCAN+rVV10's structures, at 510 eV, with the search for lower electronic states. D3 has its published weights, under which its coefficients can jump along a path, so the barriers are HSE06's without it. Only each route's highest saddle was repeated.", "search": "The learned potential PET-OMat-S v1.0.0, corrected to this case's 29 r²SCAN+rVV10 points, proposed the structures. From 6 unlike places it found 1 site and traced 1 path between sites. Exchange with the surface's atoms isn't covered. Every energy here is DFT's, but which sites a saddle joins, and the stability of each point in other directions, rest on that corrected potential.", "left_out": "The energies have no zero-point or thermal part, and no spin–orbit coupling. The cell is neutral, and the surface has no defects but those named."}, "known_errors": ["Against 87 measured barriers on flat faces, mostly of metals, r²SCAN+rVV10's median error is 26% (0.08 eV), more often too high than too low, which misses our mark of 20%. Between cases that share an adatom or a substrate and differ by over 0.1 eV, it has the right order in 169 of 186 pairs, with a mean error of 47% of the mean difference. The measurements have errors too, and those of different laboratories sometimes differ severalfold. Only 9 of them aren't on metals (Ge(001), Si(001), TiO2(110), graphene), and there the median error is 31% (0.09 eV), or 26% in PBEsol.", "Against 26 measured adsorption energies of metal atoms, nearly all on metals, r²SCAN+rVV10's median error is 26% (0.53 eV; always guessing the measured median gives 15%), and it binds too strongly in 21. That misses our mark of 10%.", "A harder search from other starts, begun on another potential, was made for 10 random cases of this sort. It changed 1 of 8 barriers by over 0.03 eV (+0.03 eV), and 1 more had a value in only one of the searches. Rearranged structures are only met by chance, and it met one over 0.1 eV below the usual search's lowest in none of those cases. In one its lowest site was 0.4 eV (15%) higher.", "In 5 random cases on sheets, a wider cell changed barriers by a mean of 0.01 eV (2% of their mean size) and at most 0.02 eV, and adsorption energies by a mean of 0.03 eV (1% of their mean size) and at most 0.08 eV. In 1 case the larger cell gave no barrier."], "meanings": "An adsorption energy is from the clean slab and the free atom, and is negative where the atom binds. A barrier for hopping is the highest saddle on the lowest route that was found from the adatom's lowest site to a copy of it, less that site's energy. A structure counts as rearranged, and not as a site, if an atom of the slab has left its place, or if the adatom lies over 2 Å below where it would touch the slab from above (by covalent radii).", "doubts": ["Some of these results are doubtful; see the notes after them."], "energies_eV": {"barrier for hopping, in the easiest direction": {"rev-vdW-DF2": 0.409, "PBEsol": 0.331}, "adsorption energy": {"r²SCAN+rVV10": -0.656, "rev-vdW-DF2": -1.139, "PBEsol": -1.527, "HSE06+D3(BJ)": -0.213}}, "not_found": ["r²SCAN+rVV10 has no barrier for hopping in the easiest direction, as it didn't converge on a saddle at the top of the path."], "agreement_between_methods": ["The barrier for hopping spans 0.078 eV among these 2 methods, or 21% of their mean size.", "The adsorption energy spans 1.314 eV among these 4 methods, or 149% of their mean size.", "They agree on the sign of each energy that more than one of them gives."], "rates_per_second": {"about": "At 25, 100, 250 and 400 °C, for crossing one copy of that saddle from the site that its barrier counts from, by transition-state theory with no tunnelling or recrossing. The prefactors haven't been checked against measurements, and an error of 0.1 eV in a barrier changes a rate 49-fold at 25 °C and 5.6-fold at 400 °C.", "hopping, in the easiest direction": {"prefactor": "6.2e12, 7.8e12, 1.1e13, 1.4e13 (assumed to be kT/h, so these rates may be tenfold off or more)", "rev-vdW-DF2": "7.6e5, 2.3e7, 1.3e9, 1.2e10", "PBEsol": "1.6e7, 2.6e8, 7.1e9, 4.7e10", "fastest_over_slowest": "21, 11, 5.6, 3.8"}}, "sites_and_saddles_in_r²SCAN+rVV10": {"lowest site": {"place": "the site above N", "nearest_neighbours_A": "1 N at 1.86, 2 B at 2.30, 1 B at 2.31", "height_over_the_clean_slab's_outermost_atom_A": 1.87, "most_displaced_atom_of_the_slab": "B, by 0.09 Å", "adatom's_Bader_charge_e": 0.15, "adatom's_Hirshfeld_moment_muB": 0.08, "highest_filled_and_lowest_empty_level_at_the_sampled_k_points_from_the_vacuum_eV": {"r²SCAN+rVV10": [-3.86, -2.53], "HSE06+D3(BJ)": [-4.28, -2.14]}, "atoms_around_the_adatom_A": "Ni 0.00 0.00 0.00; N 0.00 0.00 -1.86; B -1.27 -0.73 -1.78; B 1.27 -0.73 -1.78; B 0.00 1.46 -1.78; N -2.51 0.00 -1.85; N -1.26 2.17 -1.85; N 1.25 -2.18 -1.84; N -1.25 -2.18 -1.84; N 2.51 0.00 -1.84; N 1.26 2.17 -1.85; B -2.50 1.44 -1.86; B 0.00 -2.89 -1.86; B 2.51 1.44 -1.86"}}, "in_the_other_searches": {"rev-vdW-DF2": {"lowest site": {"place": "the site above N", "nearest_neighbours_A": "1 N at 1.85, 1 B at 2.31, 2 B at 2.32", "size_of_the_adatom's_moment_muB": 0.0}, "saddle of the easiest hop": {"place": "0.2 Å from a hexagon's centre", "nearest_neighbours_A": "1 B at 2.06, 2 N at 2.13, 2 B at 2.29", "size_of_the_adatom's_moment_muB": 0.0}}, "PBEsol": {"lowest site": {"place": "the site above N", "nearest_neighbours_A": "1 N at 1.83, 3 B at 2.23", "size_of_the_adatom's_moment_muB": 0.0}, "saddle of the easiest hop": {"place": "0.3 Å from a hexagon's centre", "nearest_neighbours_A": "1 N at 1.97, 2 B at 2.07, 2 N at 2.32, 1 B at 2.36", "size_of_the_adatom's_moment_muB": 0.01}}}, "clean_surface": {"band_edges_on_a_Γ_centred_3x3_mesh_from_the_vacuum_eV": {"r²SCAN+rVV10": [-6.04, -0.84], "HSE06+D3(BJ)": [-6.57, -0.9]}, "the_same_at_the_k_points_of_the_adatom's_runs,_which_can_miss_the_edges": {"r²SCAN+rVV10": [-6.23, -0.84], "HSE06+D3(BJ)": [-6.77, -0.9]}}, "free_atom": {"moment_muB": {"r²SCAN+rVV10": 2.0, "rev-vdW-DF2": 2.0, "PBEsol": 2.0, "HSE06+D3(BJ)": 2.0}}, "notes_on_the_results": {"doubts": ["For the free atom, the program warned in rev-vdW-DF2 that it couldn't confirm the electronic state as the lowest."]}, "run_times": ["r²SCAN+rVV10 scan of a sheet's lattice constant in the DFT code (2 atoms): 7 s on 8 vCPUs (AMD EPYC).", "r²SCAN+rVV10 relaxation of a clean slab (50 atoms): 38 s on 16 vCPUs (AMD EPYC).", "search for sites and paths on the learned potential PET-OMat-S v1.0.0 (51 atoms): 44 s on 8 vCPUs (AMD EPYC).", "r²SCAN+rVV10 single points that steer the search in the DFT code, 5 runs (51 atoms): 46 to 156 s each on 16 vCPUs (AMD EPYC, AMD EPYC 9755, Intel Xeon 6975P-C).", "search for sites and paths on the learned potential PET-OMat-S v1.0.0, corrected to the DFT points so far, 9 runs (51 atoms): 57 to 129 s each on 8 vCPUs (AMD EPYC, Intel Xeon).", "r²SCAN+rVV10 points that settle a minimum, and its search for lower states, in the DFT code (51 atoms): 243 s on 16 vCPUs (AMD EPYC).", "r²SCAN+rVV10 points that settle a saddle, and its search for lower states, in the DFT code, 2 runs (51 atoms): 667 to 1,067 s each on 16 vCPUs (Intel Xeon).", "r²SCAN+rVV10 single point of a clean slab, with the search for lower states, in the DFT code (50 atoms): 35 s on 16 vCPUs (AMD EPYC).", "r²SCAN+rVV10 states of a free atom in the DFT code (1 atoms): 150 s on 8 vCPUs (AMD EPYC).", "r²SCAN+rVV10 single point of a clean slab, for its band edges, in the DFT code (50 atoms): 6 s on one H200.", "rev-vdW-DF2 scan of a sheet's lattice constant in the DFT code (2 atoms): 8 s on 8 vCPUs (AMD EPYC).", "rev-vdW-DF2 relaxation of a clean slab, 2 runs (50 atoms): 7 to 60 s each on 16 vCPUs (AMD EPYC).", "rev-vdW-DF2 single point of a clean slab, with the search for lower states, in the DFT code (50 atoms): 23 s on 16 vCPUs (AMD EPYC).", "rev-vdW-DF2 states of a free atom in the DFT code (1 atoms): 324 s on 8 vCPUs (AMD EPYC).", "rev-vdW-DF2 points that settle a minimum, and its search for lower states, in the DFT code (51 atoms): 197 s on 16 vCPUs (Intel Xeon).", "rev-vdW-DF2 single points that steer the search in the DFT code, 2 runs (51 atoms): 85 to 108 s each on 16 vCPUs (AMD EPYC 9755, Intel Xeon).", "rev-vdW-DF2 points that settle a saddle, and its search for lower states, in the DFT code (51 atoms): 575 s on 16 vCPUs (AMD EPYC).", "PBEsol scan of a sheet's lattice constant in the DFT code (2 atoms): 7 s on 8 vCPUs (AMD EPYC).", "PBEsol relaxation of a clean slab, 2 runs (50 atoms): 7 to 28 s each on 16 vCPUs (AMD EPYC).", "PBEsol single point of a clean slab, with the search for lower states, in the DFT code (50 atoms): 20 s on 16 vCPUs (AMD EPYC).", "PBEsol states of a free atom in the DFT code (1 atoms): 27 s on 8 vCPUs (AMD EPYC).", "PBEsol points that settle a minimum, and its search for lower states, in the DFT code, 2 runs (51 atoms): 108 to 453 s each on 16 vCPUs (AMD EPYC, Intel Xeon).", "PBEsol single points that steer the search in the DFT code, 4 runs (51 atoms): 32 to 81 s each on 16 vCPUs (AMD EPYC, AMD EPYC 9755, Intel Xeon, Intel Xeon 6975P-C).", "PBEsol points that settle a saddle, and its search for lower states, in the DFT code (51 atoms): 235 s on 16 vCPUs (AMD EPYC).", "search for sites and paths on the learned potential PET-MAD-S v1.6.0, corrected to the DFT points so far (51 atoms): 126 s on 8 vCPUs (AMD EPYC).", "HSE06+D3(BJ) single point of a clean slab, with the search for lower states, in the DFT code (50 atoms): 27 s on one H200.", "HSE06+D3(BJ) states of a free atom in the DFT code (1 atoms): 253 s on 8 vCPUs (AMD EPYC).", "HSE06+D3(BJ) single point of a clean slab, for its band edges, in the DFT code (50 atoms): 14 s on one H200.", "HSE06+D3(BJ) single points, with the search for lower states, in the DFT code (51 atoms): 28 s on one H100."]}